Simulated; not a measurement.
{"step": "CH3CH2CH2CH2* → CH3CH2CH2CH* + H*", "face": "NiSi(010)", "about": "Part of a network of reactions for the thermal atomic layer deposition of NiSi on itself. The slab was cut from the crystal at rev-vdW-DF2's lattice (a = 5.156, b = 3.364, c = 5.600 Å), and is 6.7 Å thick, with its lowest 40% of atoms held and Ni and Si outermost. In rev-vdW-DF2 its surface energy is 16% above that of the lowest face that was tried, (111), at chemical potentials midway between those of the film's equilibria with its two neighbouring solids. In rev-vdW-DF2's tests of this slab with Cl, CO and an adatom, a finer k-mesh than the energies' moved an energy of adsorption by up to 0.01 eV (0.9%), a wider cell (where the site was the same) by 0.05 eV (3.9%), and more held layers by 0.03 eV (2.3%), where the percentages are of those energies' mean size. Large adsorbates in the wide cell also shift the top atoms sideways, by up to 0.5 Å, which those tests don't cover. ", "method": "Plane-wave PAW DFT in our DFT code. rev-vdW-DF2 made the structures and vibrations, from starts that learned potentials proposed, and r²SCAN+rVV10, optB88-vdW and RPBE are single points on those structures. optB88-vdW is close kin to rev-vdW-DF2, so their agreement shows little, and RPBE has no dispersion, so it binds large fragments too weakly. A star marks what is adsorbed. Each fragment is alone in its cell on a clean face, where a film that grows is crowded and rough. Energies are electronic, with no zero-point energy unless they say so. The slab is Ni40Si40, with its lowest 32 atoms held, in a cell of 1.16 nm² by 25 Å, with a dipole correction. Its k-mesh is 2×2 shifted for structures and 3×3 shifted for energies, which are extrapolated from a Gaussian smearing of 0.2 eV. Each energy had a search for lower electronic states. rev-vdW-DF2's also tested for a magnet, and the other methods have spin only where it found one. Wavenumbers are with the slab held still, so by the reduced mass the stretch of a bond to one of its atoms is too low, by up to about half where that atom is much the lighter. Reactants and products are each at their lowest found, and apart, from runs that aren't among those timed here. Atoms count as bonded within 1.22 times the sum of their covalent radii plus 0.1 Å, and hollows of different stacking aren't told apart.", "search": "The learned potential PET-MAD began 18 scans and 40 guesses with the bonds half made, and refined the lowest, which it also tried at 24 other places. Another learned potential climbed from 32 copies of the lowest tops. DFT tried 4 of the lowest paths, and a lower one may exist. Moves between sites and conformers are taken to be faster than the step. One calculator jumped between all these structures, which is the likely cause of any warning on its trajectory's energy.", "known_errors": ["Against 15 barriers of small molecules on Ru, Rh, Ir and NiAl, derived from measurements (three are those of functionals that match molecular beams, one of them RPBE), the mean absolute error was 0.41 eV (46% of the mean size) in rev-vdW-DF2, 0.50 (55%) in r²SCAN+rVV10, 0.35 (39%) in optB88-vdW and 0.16 (18%) in RPBE. On average rev-vdW-DF2 put the 7 from the gas 0.56 eV (77%) too low, the 5 splittings on the surface 0.29 eV (31%) too low and the 3 recombinations 0.28 eV (22%) too high. In rev-vdW-DF2, 29 differences between them of over 0.2 eV (0.87 on average) were 58% off, and 86% had the right sign. So rev-vdW-DF2 missed our pass mark (0.2 eV and 25%, with differences under 50% off and 85% right in sign). RPBE met it. Trends between faces are barely tested. No measured case had a halogen, a precursor or a large ligand, or was on Mo or a silicide.", "A random 162 steps were searched again on PET-MAD alone, about three times as hard and from another seed. In rev-vdW-DF2 its top was over 0.1 eV lower (about 14% of a typical barrier) in 24, and that much higher in 11. Only 10 of the lower ones were converged saddles that lead to the products, and those were at most 0.5 eV lower.", "As a test of the program alone, VASP made r²SCAN+rVV10 single points on the same structures for 1099 steps of smaller fragments without spin. Its barriers differed from our DFT code's by a mean 0.004 eV (0.6% of their mean size), and by at most 0.03."], "outcome": "The top is a saddle that was converged on DFT's forces, with a negative curvature along its mode. DFT relaxations from its two sides gave the structures before and after it. Those could stop at 0.05 eV/Å, so either may be a shelf and no true minimum.", "top_above_the_reactants_eV": {"rev-vdW-DF2": 1.41, "r²SCAN+rVV10": 1.49, "optB88-vdW": 1.4, "RPBE": 1.53, "range": "0.13 eV, 9% of their mean size (0.09 eV without RPBE)"}, "reaction_energy_eV": {"rev-vdW-DF2": -0.03, "r²SCAN+rVV10": -0.12, "optB88-vdW": -0.03, "RPBE": 0.01, "range": "0.13 eV, of values near zero (0.09 eV without RPBE)", "signs": "too near zero to tell"}, "rates": {"about": "By transition-state theory, at kT/h over the highest in free energy of the top and the two sides, with no tunnelling, diffusion or count of equivalent paths. Where two fragments meet, a constant is per site, and is to be multiplied by both coverages. The adsorbate's atoms vibrate harmonically on a rigid slab, with imaginary modes and those under 50 cm⁻¹ raised to that, which understates the entropy of what is loosely bound.", "°C": [200, 300, 400], "forward": {"rev-vdW-DF2_zero_point_change_to_the_top_eV": -0.17, "rev-vdW-DF2_prefactor_over_the_top_at_300_°C_per_s": "6.9e+12", "log10_rate_constant_per_s": {"rev-vdW-DF2": [-0.5, 1.9, 3.6], "r²SCAN+rVV10": [-1.3, 1.2, 3.0], "optB88-vdW": [-0.4, 2.0, 3.7], "RPBE": [-1.7, 0.9, 2.7], "range": [1.3, 1.1, 1.0], "range_without_RPBE": [0.9, 0.8, 0.7]}}, "backward": {"rev-vdW-DF2_zero_point_change_to_the_top_eV": -0.06, "rev-vdW-DF2_prefactor_over_the_top_at_300_°C_per_s": "9.0e+12", "log10_rate_constant_per_s": {"rev-vdW-DF2": [-1.8, 0.8, 2.7], "r²SCAN+rVV10": [-3.6, -0.6, 1.4], "optB88-vdW": [-1.6, 0.9, 2.8], "RPBE": [-2.5, 0.2, 2.2], "range": [2.0, 1.5, 1.4], "range_without_RPBE": [2.0, 1.5, 1.4]}}}, "in_rev-vdW-DF2": {"apart": {"CH3CH2CH2CH2*": "C to 1 Si", "CH3CH2CH2CH*": "C to 2 Si", "H*": "H to 1 Si"}, "along_the_path": {"before": {"eV_against_the_top_on_the_structures_mesh": -1.37, "parting_C1–H3_Å": 1.1, "bonded": "C to 1 Si"}, "top": {"eV_against_the_top_on_the_structures_mesh": 0.0, "parting_C1–H3_Å": 1.91, "bonded": "C to 1 Si; H to 1 Si"}, "after": {"eV_against_the_top_on_the_structures_mesh": -0.82, "parting_C1–H3_Å": 2.71, "bonded": "C to 2 Si; H to 1 Ni; H to 1 Si"}}, "at_the_top": {"bonds_to_the_slab_Å": {"C1–Si(s)": [1.85], "H3–Si(s)": [1.57]}, "own_bonds_Å": {"C1–C4": 1.5, "C4–C7": 1.53, "C7–C10": 1.52}, "bader_charge_e": -1.14, "bader_charges_e": {"C1": -0.77, "C4": 0.05, "C7": 0.05, "C10": 0.02}, "work_function_eV": {"clean": 5.01, "with_it": 4.44}, "largest_move_of_a_slab_atom_Å": 0.14, "wavenumbers_cm-1": "746i 53 69 103 111 166 245 297 349 444 551 616 740 761 818 851 970 1023 1034 1084 1178 1189 1254 1311 1329 1347 1383 1413 1423 1433 1689 2851 2865 2868 2908 2930 2949 2966 3005", "structure_Å": "C1 0.00 0.00 1.70; H2 1.07 0.29 1.69; H3 0.49 -1.82 1.41; C4 -0.58 -0.11 3.07; H5 -0.61 0.93 3.47; H6 0.13 -0.63 3.74; C7 -1.97 -0.74 3.21; H8 -2.65 -0.29 2.46; H9 -2.38 -0.47 4.19; C10 -1.95 -2.26 3.06; H11 -1.27 -2.73 3.78; H12 -1.60 -2.55 2.05; H13 -2.95 -2.69 3.19; Si(s) -0.86 0.38 0.11; Si(s) 1.23 -2.11 0.06"}}, "run_times": ["a search for a fragment's poses with the learned potential PET-MAD (93 atoms): 541 s on 16 vCPUs (AMD EPYC).", "a search for a step's saddles with the learned potential PET-MAD (93 atoms): 2,096 s on 16 vCPUs (Intel Xeon).", "rev-vdW-DF2 search for a saddle and its ends in our DFT code, with the learned potential PET-MAD choosing the steps, 2 runs (93 atoms): 873 to 960 s each on 16 vCPUs (AMD EPYC, Intel Xeon).", "rev-vdW-DF2 relaxation of a slab in our DFT code (80 atoms): 40 s on 16 vCPUs (Intel Xeon).", "rev-vdW-DF2 single point on a slab in our DFT code, with a search for lower electronic states, 3 runs (80 to 93 atoms): 38 to 704 s each on 16 vCPUs (Intel Xeon).", "r²SCAN+rVV10 single point on a slab in our DFT code, with a search for lower electronic states, 2 runs (80 to 93 atoms): 477 to 603 s each on 16 vCPUs (Intel Xeon).", "optB88-vdW single point on a slab in our DFT code, with a search for lower electronic states, 2 runs (80 to 93 atoms): 35 to 69 s each on 16 vCPUs (AMD EPYC).", "RPBE single point on a slab in our DFT code, with a search for lower electronic states, 2 runs (80 to 93 atoms): 28 to 40 s each on 16 vCPUs (AMD EPYC).", "searches for saddles and their ends with a learned potential, and not DFT (93 atoms): 16 s on one shared H100.", "rev-vdW-DF2 force constants of an adsorbate by finite differences in our DFT code, 3 runs (93 atoms): 531 to 854 s each on 16 vCPUs (AMD EPYC, Intel Xeon)."]}